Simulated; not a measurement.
{"formula": "Sc4Mg3Ga", "space_group": "P4/mmm", "property": "magnetic ordering temperature, exchange couplings and magnons", "method": {"name": "r²SCAN linear response, with a classical Monte Carlo", "program": "The DFT code and UppASD 6.0.2"}, "notes": ["The spins are turned slightly, with all the electrons free to relax, and the energy is mapped on E = −Σ J e·e over pairs of unit vectors, so a positive J favours parallel spins.", "The model leaves out anisotropy, which can hold a collinear order against a small gain.", "The Curie–Weiss temperature is much rougher than an ordering temperature, and can have the wrong sign where couplings compete.", "A coupling's neighbours are the number of such pairs that an atom of its first site has, on average.", "An element's sites are numbered as they come in the structure."], "caution": "Some of these results are doubtful; see the notes after them.", "values": {"curie_temperature_K": null, "mean_field_temperature_K": null, "curie_weiss_temperature_K": 48, "model_keeps_the_order": false, "magnon_bandwidth_meV": null, "mean_spins_with_what_they_induce_μB": {"Sc1": 0.4, "Sc2": 0.18}, "chief_couplings": [{"pair": "Sc2–Sc2", "distance_Å": 3.17, "neighbours": 1, "spins": "parallel", "J_meV": 3.33}, {"pair": "Sc2–Sc2", "distance_Å": 3.49, "neighbours": 2, "spins": "opposed", "J_meV": 0.76}, {"pair": "Sc2–Sc2", "distance_Å": 3.49, "neighbours": 2, "spins": "parallel", "J_meV": 0.4}, {"pair": "Sc2–Sc2", "distance_Å": 4.71, "neighbours": 1, "spins": "parallel", "J_meV": -1.1}, {"pair": "Sc2–Sc2", "distance_Å": 4.71, "neighbours": 3, "spins": "67% opposed", "J_meV": -0.8}, {"pair": "Sc2–Sc2", "distance_Å": 4.93, "neighbours": 4, "spins": "opposed", "J_meV": -0.79}, {"pair": "Sc1–Sc1", "distance_Å": 3.49, "neighbours": 4, "spins": "parallel", "J_meV": 3.75}, {"pair": "Sc1–Sc1", "distance_Å": 3.83, "neighbours": 1, "spins": "parallel", "J_meV": 1.09}, {"pair": "Sc1–Sc1", "distance_Å": 4.93, "neighbours": 4, "spins": "parallel", "J_meV": -1.79}, {"pair": "Sc1–Sc1", "distance_Å": 5.18, "neighbours": 4, "spins": "parallel", "J_meV": -1.37}, {"pair": "Sc1–Sc2", "distance_Å": 3.73, "neighbours": 1, "spins": "half opposed", "J_meV": 0.46}, {"pair": "Sc1–Sc2", "distance_Å": 5.11, "neighbours": 4, "spins": "half opposed", "J_meV": {"from": -0.82, "to": -0.6}}]}, "structure": {"cell": {"a": 3.488, "c": 14.463}, "sites": [["Sc", "2g", 0, 0, 0.1324], ["Sc", "2g", 0, 0, 0.3905], ["Mg", "1c", 0.5, 0.5, 0], ["Mg", "2h", 0.5, 0.5, 0.2595], ["Ga", "1d", 0.5, 0.5, 0.5]], "relaxed_in": "r²SCAN", "starting_structure": "a calculated one from the Alexandria database"}, "ground_state": {"method": "r²SCAN", "program": "dft", "energy_above_hull_meV_per_atom": 27, "magnetic_order": "ferromagnetic", "kind_of_order_is_decided_in_this_method": false}, "notes_on_the_results": {"notes": ["No d or f shell in it has a moment of over 0.25 μB, so the model takes the atoms with the largest moments for its spins. Such moments needn't act as rigid spins, so its temperatures may be far off.", "In this calculation it is a metal.", "All of one atom's couplings add up to: Sc1 +14.8, Sc2 +8.22 meV. In such a sum each counts as positive where it favours this order. The model fades them out between 12 and 24 Å, and each sum is of the faded ones, though the chief couplings are given whole. Couplings that aren't listed change these sums markedly. Pairs that the crystal's symmetry relates have different couplings in this order, which no Heisenberg model on a rigid lattice would give. The couplings are therefore averaged, and then add up to: Sc1 +14.6, Sc2 +9.30 meV. In the model, parallel spins lie 2.5 meV per spin above this order, with the structure held.", "Cooled in UppASD, the model ends in a spiral or canted state, 0.14 meV per spin below this order. That gain is 2.3% of the cooled state's energy. In that state the Sc1–Sc2 pairs at 5.11 Å that are parallel in this order have a mean cosine of −0.03, and the Sc1–Sc2 pairs at 5.11 Å that are opposed in this order have a mean cosine of −0.03. That is for the averaged couplings. With those that were calculated, a small turn lowers this order's energy markedly, so a canted state or another order may lie lower.", "In a classical Monte Carlo (UppASD) the cooled state orders at 36 K, against 58 K in mean field. Since that state isn't the collinear order that was calculated, neither of its temperatures is given as a value. Couplings from small turns may not hold so far from the calculated order, so they suggest only that turning some spins would lower it. In one direction its order has next to no stiffness, since its layers or chains are hardly coupled or since couplings cancel, and a lone layer or chain of such spins never quite orders. So the Monte Carlo's figure is only an estimate: the temperature at which the order spreads across the finite sample that was simulated, or across one of its layers. Whether and where the real crystal orders would depend on its anisotropy and on quantum fluctuations, which are left out. In a ferrimagnet the Curie–Weiss temperature describes only the susceptibility far above the transition, and says little about the transition itself.", "The response is on a k-mesh of 288 points, with a smearing of 0.1 eV.", "A metal's distant couplings converge slowly. In our test on 142 metals of up to 16 atoms, by the force theorem, a k-mesh 1.5 times as fine, with the couplings faded out by 36 Å, changed the mean-field temperature by a median 1%. It changed those stiffnesses and magnon speeds that we would give as values by a median 3%, and one in ten by over 14%, and it reversed the order's stability against small turns in 9 of the metals.", "The remaining notes are on the crystal's structure and ground state.", "The magnetic order is undecided, since the lowest states are too close to rank with confidence. DFT often gives a metal weak moments that the real one lacks, so this one's may not be real."]}, "run_times": {"this_property": ["r²SCAN single point (16 atoms, 40 k-points, spin-polarised, light settings): 18 s on 4 vCPUs (AMD EPYC).", "r²SCAN single point with exchange couplings (16 atoms, 288 k-points, spin-polarised): 29 min on 60 vCPUs (Intel Xeon).", "UppASD, classical Heisenberg Monte Carlo temperature scan with the model's ground state (8 spins and 5,296 couplings per cell, supercells of some thousands of spins): 13 min on 4 vCPUs (AMD EPYC).", "Together these used 30 vCPU-hours."]}}